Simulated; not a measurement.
{"property": "capture of carriers at a defect's level", "host": "β-Si₃N₄", "formula": "Si3N4", "space_group": "P6_3/m", "defect": "P on a site of Si", "symbol": "P_Si", "level": "(0/-1)", "series": ["Capture at the levels of P_Si in β-Si₃N₄", "Capture at the (0/-1) level of P_Si in β-Si₃N₄, alone and with a neighbouring defect", "Capture at the (0/-1) level of defects on a site of Si in β-Si₃N₄", "Capture at the (0/-1) level of P on a cation's site, in several hosts"], "method": "Every value is calculated by DFT, and not measured, in our plane-wave PAW DFT code. Each is under its method's name: the screened hybrid HSE06; DD-r²SCAN, which is r²SCAN with a share of 1/ε∞ = 0.248 of unscreened exact exchange; the middle-range hybrid HISS; or plain r²SCAN, whose gap is too narrow. The cell has 168 sites, on r²SCAN's lattice, with one mean-value k-point and smooth cutoffs centred on 480 eV (HSE06 and HISS) and 510 eV (DD-r²SCAN and r²SCAN). Each charge's start came from a search of many sites, shapes and spins in r²SCAN and HSE06, on an earlier build. HSE06 relaxed those starts. To find two states that a downhill path joins, one charge's structure is then given the other charge and relaxed. Each method relaxed both states at those spins, and followed each along the line through the minima, with closed shells kept unpolarised. Lower electronic states were searched for at both minima's structures, and not at the other points. The points take a looser SCF tolerance than the default, which moved a test's energy by under 0.2 meV. Where the carrier leaves its orbital on the defect, the difference of the two curves is extended as a straight line. Levels have Kumagai and Oba's correction (Phys. Rev. B 89, 195205), and count from that method's own band edges. The ions beyond the cell are added, as a second vibration that a point charge displaces, to the relaxation energies, Huang–Rhys factors, light, barriers and cross-sections. Cross-sections follow Alkauskas, Yan and Van de Walle (Phys. Rev. B 90, 075202), on each method's anharmonic curves. All take HSE06's electron–phonon coupling with the bands within 26 meV of the edge, uncorrected for the cell's charge, and a point charge's Sommerfeld factor at HSE06's harmonic mean mass. That analysis is by our own code. There is no spin–orbit coupling, dispersion term, vibrational entropy or narrowing of the gap by vibrations.", "lab_check": {"result": "This kind missed most of the marks that were set before it was compared with measurements. Only its levels passed. The figures are HSE06's, mostly for Si, Ge and GaN, and no gate oxide or silicon nitride was checked.", "levels": "Passed in HSE06 and DD-r²SCAN, and missed in the other two. 55 of 57 were found, and missed by 0.13 eV on average (10% of the gap), and by up to 0.67. DD-r²SCAN's missed by 0.13, HISS's by 0.18 and r²SCAN's by 0.28. Differences within a host missed by 0.14 eV, which is 90% of their mean size, though those over 0.2 eV had the right sign in 93% of pairs. The only three in oxides (Ga₂O₃ and ZnO) were all about 0.4 eV too shallow (34 to 71% of their depth). HSE06's gaps of GaN and AlN are 8% too narrow, and the other hybrids' 5 to 16% too wide. Oxides' gaps may be further off.", "relaxation_energies": "Missed. 20 were too large by 0.17 eV on average (53% of the measured mean), as an offset and not a factor, and the other hybrids' were larger still. In GaN about 0.07 eV of that comes from how the measured ones are defined. Changes within a host were good to 28%, and those over 0.1 eV had the right sign in 96% of pairs. Ten phonon energies were 37% too low, largely as they leave out the ions beyond the cell.", "light": "Missed. All 16 energies were too low, by 0.45 eV on average (17%; DD-r²SCAN's missed by 12% and HISS's by 11%) and by up to 1.3 in ZnO, though changes over 0.2 eV within a host all had the right sign. Ten widths in GaN were within 11% on average, but their order was unreliable.", "cross_sections": "Missed badly. 30 of 44 got a value. The 16 that release under three times their relaxation energy were off by a median factor of 10, and by up to 10⁵. The other 14 were off by a median factor of about 6,000, and by up to 10¹⁰ or more, nearly all too low, as were all 7 at attractive centres.", "barriers": "Missed. The cross-sections' own had a value for only 11, which missed by 0.02 eV on average, or as much as their size. Of the 16 classical barriers on the curves, 8 were under 0.1 eV, and the rest were 0.12 to 2.3 eV. So a high barrier or a small cross-section here doesn't show that the real capture is slow."}, "known_error": "A random sample, of 69 levels of 25 defects, was repeated in HSE06 in a cell about twice as large, at one k-point. In gaps over 2 eV the levels moved by 0.3% of the gap on average, the relaxation energies by 1.5% of their mean and the barriers by 5% of theirs. In narrower gaps those were 1.3%, 7% and 27%, the last mostly in a few cases. Cross-sections typically moved under twofold, but at worst by over 10⁵ (in Ge). By the later, fuller set of those repeats, about one in nine distances between the minima, and one in seven Huang–Rhys factors, moved by 10% or more. Searching 26 crossings in all coordinates changed their barriers by about 20% of their mean, and lowered 5 by over 0.1 eV. In a small cell, VASP's HSE06 repeated 172 sums of the two relaxation energies to 0.3% of their mean in the wider gaps, and to 0.5% in the narrower. In one more it ended in another electronic state, and was 55% higher. A barrier that rests on an extended curve is rough. Searching 61 defects again, with three times the random moves, found a lower state at 7 of their 183 stable charges (4%).", "definitions": "Q is the mass-weighted distance along the straight line from the higher charge's minimum (x = 0) to the lower's (x = 1). A charge's relaxation energy is its energy at the other's structure above its own minimum. Its phonon energy is from the cell's curvature along Q about that minimum, and its Huang–Rhys factor counts the phonons in its relaxation. A barrier on the curves is the least classical energy at which the two states meet, with the carrier at its band's edge. Tunnelling or a crossing off the line can make a real activation energy far lower, and a repulsive centre's field adds to it. Marcus's is (released − λ)²/4λ, for the mean relaxation energy λ, where the two are within twofold. A capture is inverted if it releases more than the final charge's relaxation energy. Light's energies are vertical ones, between the level and that band's edge. They're given where they lie in the gap and both charges keep the carrier on the defect, and don't show that it glows. A width is at half height, for a Gaussian. It takes one vibration along the line for all those in the cell, and so is narrower than they would give wherever soft and stiff ones both take part. A cross-section is for direct capture by many phonons alone, into one final structure, and is the coefficient over √(3kT/m), with the density-of-states mass. It leaves out capture through excited or hydrogen-like states, other vibrations, Auger capture and light, so a real one can be far larger. The carrier is taken to be in its band, though many oxides trap holes by themselves. A host's atom between the sites, with an empty site beside it, has sometimes just swung aside by about 1 Å, with its bonds whole. A small v is a vacancy.", "notes_with_values_in_HSE06_unless_they_name_another_method": ["Some of these results are doubtful; see the notes after them."], "band_gap_eV": {"HSE06": 5.77, "DD-r²SCAN": 6.95, "HISS": 6.62, "r²SCAN": 4.99}, "level_above_valence_band_eV": {"HSE06": 3.25, "DD-r²SCAN": 3.82, "HISS": 3.78, "r²SCAN": 2.6}, "distance_between_the_minima_u½Å": {"HSE06": 8.27, "DD-r²SCAN": 8.24, "HISS": 8.22, "r²SCAN": 8.29}, "longest_move_of_an_atom_Å": {"HSE06": 1.37, "DD-r²SCAN": 1.37, "HISS": 1.36, "r²SCAN": 1.38}, "part_of_each_relaxation_energy_from_ions_beyond_the_cell_eV": 0.21, "states": [{"charge": 0, "net_spin_μB": 1, "structure_in_HSE06": "One P lies on a 4-fold site of Si, with 4 N at 1.70 to 1.77 Å.", "relaxation_energy_eV": {"HSE06": 2.28, "DD-r²SCAN": 2.33, "HISS": 2.42, "r²SCAN": 2.01}, "phonon_energy_meV": {"HSE06": 67, "DD-r²SCAN": 68, "HISS": 69, "r²SCAN": 65}, "Huang_Rhys_factor": {"HSE06": 33.0, "DD-r²SCAN": 33.0, "HISS": 34.0, "r²SCAN": 29.0}}, {"charge": -1, "net_spin_μB": 0, "structure_in_HSE06": "One P lies between the sites, with 3 N at 1.72 to 1.76 Å. A 4-fold site of Si is empty, 1.40 Å from the P.", "relaxation_energy_eV": {"HSE06": 2.52, "DD-r²SCAN": 2.77, "HISS": 2.8, "r²SCAN": 2.54}, "phonon_energy_meV": {"HSE06": 45, "DD-r²SCAN": 46, "HISS": 46, "r²SCAN": 44}, "Huang_Rhys_factor": {"HSE06": 53.0, "DD-r²SCAN": 58.0, "HISS": 58.0, "r²SCAN": 54.0}}], "electron_capture": {"reaction": "P_Si(0) + e⁻ → P_Si(-1)", "centre": "neutral", "energy_released_eV": {"HSE06": 2.52, "DD-r²SCAN": 3.13, "HISS": 2.84, "r²SCAN": 2.39}, "barrier_on_the_curves_eV": {"HSE06": 0.0, "DD-r²SCAN": "not found, as the level stops moving", "HISS": 0.0, "r²SCAN": 0.03}, "Marcus's_barrier_eV": {"HSE06": 0.0, "DD-r²SCAN": 0.03, "HISS": 0.01, "r²SCAN": 0.0}, "emitted_light_eV": {"DD-r²SCAN": 0.36}, "absorbed_light_that_frees_the_carrier_eV": {"HSE06": 4.8, "DD-r²SCAN": 5.46, "HISS": 5.26, "r²SCAN": 4.4}, "doubts_on_the_cross_section": "The coupling was taken at a minimum beyond the stretch over which the curves follow one orbital, so it may be another orbital's. A value over 6.0e-14 cm² passes what s-wave scattering allows at 300 K, so it only shows that the capture is very fast.", "direct_multiphonon_cross_section_at_300_K_cm²": {"HSE06": 6.1e-14, "HISS": 2.9e-12, "r²SCAN": 1.9e-13}, "its_range_among_the_hybrids_in_decades": 1.7, "in_HSE06": {"coupling_eV_per_u½Å": 0.12, "coupling_taken_at": "P_Si(-1)", "Sommerfeld_factor_at_300_K": 1.0, "coefficient_at_300_K_cm³_per_s": 8.5e-07, "cross_section_cm²": {"150 K": 8.1e-14, "450 K": 5.6e-14}, "its_activation_energy_near_300_K_eV": -0.01}}, "hole_capture": {"reaction": "P_Si(-1) + h⁺ → P_Si(0)", "centre": "attractive", "energy_released_eV": {"HSE06": 3.25, "DD-r²SCAN": 3.82, "HISS": 3.78, "r²SCAN": 2.6}, "barrier_rests_on_an_extended_curve_in": "HSE06, DD-r²SCAN and HISS", "barrier_on_the_curves_eV": {"HSE06": "0.1 to 0.5, by where the extension begins", "DD-r²SCAN": "0.5 to 0.8, by where the extension begins"}, "Marcus's_barrier_eV": {"HSE06": 0.07, "DD-r²SCAN": 0.16, "HISS": 0.13, "r²SCAN": 0.01}, "emitted_light_eV": {"HSE06": 0.96, "DD-r²SCAN": 1.49, "HISS": 1.37, "r²SCAN": 0.59}, "its_width_at_0_K_eV": {"DD-r²SCAN": 0.52, "HISS": 0.55, "r²SCAN": 0.43}, "absorbed_light_that_frees_the_carrier_eV": {"DD-r²SCAN": 6.59, "HISS": 6.59}, "doubts_on_the_cross_section": "In HISS and r²SCAN the curves cross close to the minimum at which the coupling was taken, where a coupling that is linear in the move vanishes, so the cross-section may be off tenfold or more, mostly by being too small. The coupling was taken at a minimum beyond the stretch over which the curves follow one orbital, so it may be another orbital's. An attractive centre often captures much faster through its hydrogen-like states.", "direct_multiphonon_cross_section_at_300_K_cm²": {"HISS": 1.1e-18, "r²SCAN": 2.2e-16}, "in_HSE06": {"coupling_eV_per_u½Å": 0.037, "coupling_taken_at": "P_Si(-1)", "Sommerfeld_factor_at_300_K": 21.0}}, "agreement_between_methods": {"the_level_lies": {"in the gap's upper half": "HSE06, DD-r²SCAN, HISS and r²SCAN"}, "the_lower_barrier_on_the_curves_is": {"the electron's": "HISS and r²SCAN"}, "the_electron's_capture_is": {"not inverted": "HSE06 and r²SCAN", "inverted": "DD-r²SCAN and HISS"}, "the_hole's_capture_is": {"inverted": "HSE06, DD-r²SCAN, HISS and r²SCAN"}, "range_of_λ_among_the_hybrids_as_percent_of_its_mean": 8}, "atoms_in_HSE06": {"orbital_that_takes_the_carrier": "By Löwdin's projections at x = 0.5 and one k-point, which can make like atoms differ, it has 58% on P1 (mostly p), 6% on N3 (mostly p), 6% on N4 (mostly p) and 6% on N2 (mostly p), and 2% on the half of the atoms that is furthest from the defect.", "bonds_and_near_distances_that_change_most_Å_from_0_to_-1": ["N1–P1 1.698 → 3.217", "Si4–N1 1.765 → 1.621", "Si1–N1 1.756 → 1.620", "Si2–N3 1.693 → 1.744", "N4–Si3 1.693 → 1.744", "Si1–N5 1.722 → 1.765"], "columns": "atom | place at x = 0, in Å from the defect's middle | move to x = 1, in Å | moments at x = 0 and 1, in μB | Bader charges likewise", "nearest_atoms": ["P1 | 0.00 0.00 0.00 | -1.28 0.49 0.00 | 0.38 0.00 | 2.78 2.06", "N1 | 1.28 -1.12 0.00 | 0.14 -0.14 0.00 | 0.03 0.00 | -2.30 -2.31", "N2 | -1.37 -1.07 0.00 | -0.10 -0.14 0.00 | 0.01 0.00 | -2.29 -2.30", "N3 | -0.17 0.76 -1.59 | -0.10 0.09 0.19 | 0.15 0.00 | -2.26 -2.27", "N4 | -0.17 0.76 1.59 | -0.10 0.08 -0.19 | 0.15 0.00 | -2.26 -2.27", "Si1 | 2.92 -0.49 0.00 | -0.04 -0.06 0.00 | 0.01 0.00 | 3.19 3.18", "Si2 | -0.07 -0.18 -3.00 | 0.00 0.02 0.18 | 0.05 0.00 | 3.19 3.18", "Si3 | -0.07 -0.18 3.00 | 0.00 0.02 -0.18 | 0.05 0.00 | 3.19 3.18", "N5 | 2.77 1.22 0.00 | 0.01 -0.01 0.00 | 0.01 0.00 | -2.39 -2.39", "Si4 | 1.09 -2.87 0.00 | 0.06 0.02 0.00 | 0.01 0.00 | 3.18 3.18"]}, "curves_in_HSE06": {"columns": "x | Q in u½Å | the cell's energy in eV above its own minimum, of P_Si(0) | of P_Si(-1). Brackets mark a point that the curve leaves out, as one charge's electrons are changing their state there or before it, and a dash one that wasn't obtained.", "points": ["-0.22 | -1.84 | 2.658 | 4.813", "-0.18 | -1.45 | 1.447 | 3.656", "-0.12 | -1.03 | 0.631 | 2.887", "-0.08 | -0.68 | 0.248 | 2.532", "0.00 | 0.00 | 0.000 | 2.316", "0.10 | 0.83 | 0.237 | 2.552", "0.20 | 1.65 | 0.722 | 3.012", "0.30 | 2.48 | 1.125 | 3.382", "0.40 | 3.31 | 1.316 | 3.296", "0.50 | 4.14 | 1.377 | 2.800", "0.60 | 4.96 | 1.367 | 2.103", "0.70 | 5.79 | 1.354 | 1.335", "0.80 | 6.62 | 1.430 | 0.646", "0.90 | 7.45 | 1.671 | 0.170", "1.00 | 8.27 | (2.078) | 0.000", "1.09 | 9.03 | (2.425) | 0.148", "1.18 | 9.80 | – | 0.595", "1.28 | 10.63 | – | 1.384", "1.40 | 11.55 | – | 2.571"]}, "host_crystal": {"primitive_cell_Å": ["0.0000 0.0000 -2.9061", "3.8027 -6.5865 0.0000", "-7.6055 0.0000 0.0000"], "supercell_matrix": [[0, 2, 1], [0, 1, -1], [-4, -1, 0]], "nearest_image_Å": 13.2, "means_over_directions_in_r²SCAN": {"optical_permittivity": 4.02, "static_permittivity": 7.75, "mean_longitudinal_optical_phonon_meV": 130}, "masses_of_one_band_and_valley_in_HSE06": {"electron": {"density_of_states": 0.71, "harmonic_mean": 0.47}, "hole": {"density_of_states": 1.0, "harmonic_mean": 0.96}}}, "notes_on_the_results": {"notes_with_values_in_HSE06_unless_they_name_another_method": ["This P_Si(0) lies 0.04 eV above the lowest that was found at that charge. The level between the two charges' lowest states is at 3.29 eV from the valence band's edge.", "P_Si(0) is never the lowest charge (a negative U), by at least 0.72 eV: +1 and -1 are equal at 4.01 eV from the valence band's edge.", "In P_Si(-1), P has left its site.", "In HSE06 the range of the hole's barrier includes an extension from a point at which two orbitals seem to mix, which tends to be too high.", "In HSE06 the carrier changes its orbital on the defect between the minima. The curves keep to one orbital, so barriers beyond that change are less sure.", "In HSE06, DD-r²SCAN, HISS and r²SCAN a curve has a hump between the minima, so the straight line is a poor path, and its barriers, phonon energies and cross-sections may be far off.", "In DD-r²SCAN the level stops moving along the line before it reaches the conduction band. An excited state, which an extended curve may follow, or other motions could still take it there, so this doesn't show that electrons are captured slowly.", "In r²SCAN the carrier moves to other atoms on the way to the valence band, and the curves follow it. Its first orbital might give a lower barrier."]}, "run_times": ["HSE06 relaxation and search for lower electronic states in our DFT code, 3 runs (168 atoms): 16 to 29 s each on one H100.", "HSE06 in our DFT code: both charges' relaxations, the points of both curves, and the searches for lower electronic states (168 atoms): 212 s on one H100.", "HSE06 relaxation of the perfect supercell, and band edges in the primitive cell, in our DFT code (168 atoms): 27 s on one H200.", "HSE06 electron–phonon couplings with the band edges in our DFT code (168 atoms): 48 s on one H100.", "DD-r²SCAN in our DFT code: both charges' relaxations, the points of both curves, and the searches for lower electronic states (168 atoms): 212 s on one H100.", "DD-r²SCAN relaxation of the perfect supercell, and band edges in the primitive cell, in our DFT code (168 atoms): 17 s on one H200.", "HISS in our DFT code: both charges' relaxations, the points of both curves, and the searches for lower electronic states (168 atoms): 228 s on one H100.", "HISS relaxation of the perfect supercell, and band edges in the primitive cell, in our DFT code (168 atoms): 37 s on one H200.", "r²SCAN in our DFT code: both charges' relaxations, the points of both curves, and the searches for lower electronic states (168 atoms): 706 s on 32 vCPUs (Intel Xeon).", "r²SCAN relaxation of the perfect supercell, and band edges in the primitive cell, in our DFT code (168 atoms): 12 s on 32 vCPUs (AMD EPYC)."]}